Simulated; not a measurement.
{"formula": "Ce15B8N25", "space_group": "R-3c", "property": "relaxed structure and ground state", "method": {"name": "PBE", "program": "dft", "in_general": "The crystal is relaxed with density functional theory in a plane-wave PAW code, using PBE, a GGA functional, with spin. DFT starts from a learned potential's guess (PET-MAD or PET-OMat) where that lies near the starting structure, and from the starting structure too where the guess goes far. A few collinear magnetic orders are tried wherever a moment survives, and the relaxation keeps the starting symmetry unless such an order lowers it. All this is at 0 K, for perfectly ordered crystals, without zero-point energy, spin–orbit coupling, a Hubbard U or long-range dispersion forces."}, "notes": ["Ce's 4f electrons are in the valence. Functionals often place such levels poorly, and we haven't tested PBE on them."], "structure": {"cell": {"a": 14.138, "c": 20.891}, "sites": [["Ce", "18e", 0.1483, 0, 0.25], ["Ce", "36f", 0.0025, 0.2624, 0.8381], ["Ce", "36f", 0.0188, 0.1606, 0.071], ["B", "12c", 0, 0, 0.1645], ["B", "36f", 0.0256, 0.4646, 0.6267], ["N", "6b", 0, 0, 0], ["N", "36f", -0.0007, 0.2056, 0.956], ["N", "36f", 0.0069, 0.4806, 0.4221], ["N", "36f", 0.0202, 0.1115, 0.8352], ["N", "36f", 0.0494, 0.459, 0.8203]], "relaxed_in": "PBE", "starting_structure": "a measured one from the Crystallography Open Database", "before_relaxation": {"space_group": "R-3c", "cell": {"a": 14.5, "c": 21.155}, "sites": [["Ce", "18e", 0.1494, 0, 0.25], ["Ce", "36f", 0.0018, 0.2597, 0.8373], ["Ce", "36f", 0.0161, 0.158, 0.0719], ["B", "12c", 0, 0, 0.165], ["B", "36f", 0.029, 0.469, 0.626], ["N", "6b", 0, 0, 0], ["N", "36f", 0.003, 0.207, 0.957], ["N", "36f", 0.0077, 0.4833, 0.4203], ["N", "36f", 0.0147, 0.1063, 0.8333], ["N", "36f", 0.044, 0.453, 0.821]]}}, "values": {"volume_Å3_per_atom": 12.56, "density_g_per_cm3": 6.99, "formation_energy_eV_per_atom": -1.379, "band_gap_eV": 0.0, "magnetic_order": "ferromagnetic", "net_spin_moment_μB_per_formula_unit": 3.14, "largest_atomic_spin_moment_μB": 0.33}, "measured": ["The calculation began from the structure of COD 1511691 (Gaude et al., Journal of Solid State Chemistry, 1985, doi:10.1016/0022-4596(85)90311-1)."], "notes_on_the_results": {"notes": ["Relaxed Ce₁₅B₈N₂₅: space group R-3c, 96 atoms in the primitive cell, 12.56 Å³ per atom, 6.99 g/cm³", "Neighbours: Ce1 has 8 N at 2.40 to 2.75 Å, 4 B at 2.76 Å and 10 Ce at 3.62 to 3.75 Å. Ce2 has 8 N at 2.27 to 2.82 Å, 5 B (3 at 2.81 to 2.98 and 2 at 3.69 to 3.90 Å) and 9 Ce at 3.55 to 3.92 Å. Ce3 has 9 N at 2.30 to 2.98 Å, 5 B (3 at 2.89 to 2.94 and 2 at 3.74 to 3.88 Å) and 9 Ce at 3.55 to 3.92 Å. B1 has 3 N at 1.46 Å. B2 has 3 N (1 at 1.46, 1 at 1.48 and 1 at 1.49 Å) and 4 Ce at 2.76 to 2.89 Å. N1 has 6 Ce at 2.61 Å. N2, N3, N4 and N5 have 1 B at 1.46 to 1.49 Å and 5 Ce at 2.27 to 2.98 Å.", "Formation energy: −1.379 eV per atom, from fcc Ce (space group Fm-3m), α-rhombohedral B (space group R-3m) and N₂ molecules.", "Magnetism: undecided, since a doubled cell would be over our limit of 160 atoms, and so no order that alternates from cell to cell was tried. The results here are for the lowest order that was found without doubling the cell, which is ferromagnetic, with a net moment of 3.14 μB per formula unit (μ₀M = 0.061 T). There too, the lowest states are too close to rank with confidence. The pairs that N bridges at over 140° are Ce–N–Ce at 5.16 to 5.44 Å (153 to 180°). The moments within atomic spheres, whose radii are about 0.4 of each atom's shortest bond and so grow with it, are Ce1 0.33, Ce2 0.13, Ce3 0.15 μB. DFT often gives a metal weak moments that the real one lacks, so these may not be real.", "This is the lowest state found from nine collinear starts. On the structure relaxed from parallel spins, rougher runs with fewer k-points give the states these energies in meV per magnetic atom: parallel, 0; parallel (0.3 μB on only 5/6 of the Ce), +0.6; parallel (0.3 μB on only half of the Ce), +0.7; parallel (0.3 μB on only 2/3 of the Ce), +0.7. With each relaxed and with the full k-points, the best other state, which has no moments, lies 0.5 meV per magnetic atom higher. The list leaves out the state without moments, which lies at +3.6. The atoms that count as magnetic here are 1/5 of the Ce.", "Band gap (PBE): none, so it is a metal. The density of states at the Fermi level, averaged over about 0.1 eV, is 0.97 per eV per atom. Its spin polarisation is 40%, in favour of the majority spin. It isn't a half-metal: the minority spin has a gap of 0.06 eV, but the Fermi level lies 0.13 eV above it."]}, "run_times": {"this_calculation": ["The learned potential PET-MAD, first guess at the structure, which DFT may not use (96 atoms): 20 s on 4 vCPUs (AMD EPYC).", "PBE single point, 9 runs (96 atoms): from 41 s (32 k-points, light settings) to 33 min (32 k-points, spin-polarised, light settings) on 16 vCPUs, summing to 2.4 h.", "PBE single point, 4 runs (96 atoms, 32 k-points, spin-polarised, light settings): 26 to 65 min each on 32 vCPUs, summing to 2.7 h.", "PBE relaxation, 2 runs (96 atoms, 50 k-points): 8.2 min (6 steps) and 51 min (spin-polarised, 7 steps) on 16 vCPUs (Intel Xeon).", "PBE single point, with its SCF unconverged, 3 runs (96 atoms, 32 k-points, spin-polarised, light settings): 17 to 54 min each on 16 vCPUs, summing to 95 min.", "PBE single point with band energies, 3 runs (96 atoms, 108 k-points, spin-polarised): from 11 min (bands at 15 k-points) to 22 min (bands at 32 k-points) on 16 vCPUs (AMD EPYC), summing to 48 min.", "Together these used 178 vCPU-hours."]}}